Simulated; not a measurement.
{"formula": "C2O2Cl4", "space_group": "P2_1/c", "property": "orbital make-up of the electronic states", "method": {"name": "r²SCAN+rVV10, with Löwdin's projections of the states", "program": "our DFT code", "known_error": "In our tests on 61 crystals, our DFT code and VASP agreed within 0.05 eV on a centre and 1 point on a share nine times in ten, but another choice of orbitals often changes a share by 10 to 60% of itself, and typically moves a centre by 0.1 eV, or by 0.3 for an early metal's d and 0.7 for a metal's p."}, "notes": ["Our DFT code projects the states on free atoms' orbitals, made orthogonal by Löwdin's method, and our own script averages over energy, so counts and shares are approximate.", "A shell's centre is the mean energy of the middle 80% of its filled states, over all its element's atoms, and its marks are the means around their 10% and 90% points. Its count includes its share of the bonds, so a formally empty shell has one too.", "What a shell has below the lowest energy that is counted, as in the 2s bands of N, O and F, is left out, so its count can be short.", "Energies are from the valence-band top, and states are counted down to −12 eV. A shell may have gaps between its marks, so its centre is a mean and needn't be a level. Weight in a distant band can pull a mark far out, and the centre too.", "The shares of the highest filled and the lowest empty state are means over any states that are degenerate with them. Those within 0.3 eV can differ, since a flatter band nearby can outweigh that state.", "The rest of the states lies in shells that aren't named, such as most elements' outer s, or in no orbital, as between the atoms.", "The remaining notes are on the crystal's structure and ground state.", "In a crystal of molecules, the gap in r²SCAN+rVV10 was typically 35 to 45% narrower than by G₀W₀ in our tests."], "structure": {"cell": {"a": 5.46, "b": 14.031, "c": 8.992, "beta": 113.01}, "sites": [["C", "4e", 0.06, 0.185, 0.4039], ["C", "4e", 0.1368, 0.5457, 0.2484], ["O", "4e", 0.0794, 0.0909, 0.3753], ["O", "4e", 0.1254, 0.7357, 0.1614], ["Cl", "4e", 0.0287, 0.073, 0.7476], ["Cl", "4e", 0.1951, 0.5983, 0.4377], ["Cl", "4e", 0.3575, 0.2797, 0.0537], ["Cl", "4e", 0.4258, 0.5482, 0.2048]], "relaxed_in": "r²SCAN+rVV10", "starting_structure": "a measured one from the Crystallography Open Database"}, "values": {"filled_shells": {"C 2p": {"electrons_per_atom": 1.7, "centre_eV": -5.79, "lower_mark_eV": -9.3, "upper_mark_eV": -3.9}, "O 2p": {"electrons_per_atom": 4.5, "centre_eV": -3.82, "lower_mark_eV": -8.7, "upper_mark_eV": -0.6}, "Cl 3p": {"electrons_per_atom": 5.0, "centre_eV": -1.74, "lower_mark_eV": -5.9, "upper_mark_eV": -0.3}}, "shares_within_0.3_eV_of_the_valence_band_top_percent": {"Cl 3p": 84, "O 2p": 15}, "shares_within_0.3_eV_of_the_conduction_band_bottom_percent": {"C 2p": 30, "Cl 3p": 30, "O 2p": 14, "the rest": 26}, "shares_of_the_highest_filled_state_percent": {"Cl 3p": 99, "O 2p": 1}, "shares_of_the_lowest_empty_state_percent": {"Cl 3p": 35, "C 2p": 24, "O 2p": 10, "the rest": 31}}, "ground_state": {"method": "r²SCAN+rVV10", "program": "our DFT code", "energy_above_hull_meV_per_atom": 91, "magnetic_order": "none"}, "notes_on_the_results": {"notes": ["The remaining notes are on the crystal's structure and ground state.", "Its volume ends 5% smaller than in the measured structure from which it began. The calculation leaves out thermal and zero-point expansion.", "An estimate puts this formula's other structure higher. It rests on a stored DFT result in our DFT code's r²SCAN, shifted by a fit to the scale of our DFT code's r²SCAN+rVV10. Only the shift depends on a structure that a learned potential relaxed."]}, "run_times": {"this_property": ["Our DFT code, r²SCAN+rVV10 single point with density of states (32 atoms, 45 k-points, 308-point k-mesh for the density of states): 2.0 min on 16 vCPUs (Intel Xeon)."]}}